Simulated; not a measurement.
{"formula": "Nb6VAu", "space_group": "Cmmm", "property": "Bader charges", "method": {"name": "r²SCAN, with Bader's analysis of the density", "program": "our DFT code", "known_error": "In our tests on over 100 crystals, our DFT code's and VASP's mean charges of an element differed by 0.01 e in the median, and by about 0.3 e at most, in perchlorates, where our DFT code's match a calculation with all the electrons."}, "notes": ["Sites are numbered by element in the order of the structure's list, and are given only where an element's atoms differ by 0.05 e or more.", "A Bader charge is not an oxidation state: in a salt it's usually smaller, and in an alloy it also counts how the atoms share the space.", "Our own script averages the atoms' charges, and gives any maximum of the density on a bond between two like atoms of a non-metal or metalloid to those atoms.", "Electrons between the atoms, as in an electride, count as an atom's unless the density has a maximum there.", "The values leave out spin–orbit coupling.", "The remaining notes are on the crystal's structure and ground state.", "r²SCAN can give a metal moments that are too large, or that the real one lacks, and can choose the wrong order."], "caution": "The crystal's structure or ground state is in some doubt; see the notes after the results.", "structure": {"cell": {"a": 6.623, "b": 9.312, "c": 4.484}, "sites": [["Nb", "4e", 0.25, 0.25, 0], ["Nb", "4h", 0.2285, 0, 0.5], ["Nb", "4j", 0, 0.2531, 0.5], ["V", "2a", 0, 0, 0], ["Au", "2b", 0.5, 0, 0]], "relaxed_in": "r²SCAN", "starting_structure": "a calculated one from the Alexandria database"}, "values": {"mean_charges_e": {"Nb": 0.24, "V": 0.23, "Au": -1.65}, "charges_of_unlike_sites_e": {"Nb1": 0.34, "Nb2": 0.29, "Nb3": 0.08}, "mean_basin_volumes_Å3": {"Nb": 17.0, "V": 13.5, "Au": 22.9}}, "ground_state": {"method": "r²SCAN", "program": "our DFT code", "energy_above_hull_meV_per_atom": 63, "magnetic_order": "ferromagnetic", "kind_of_order_is_decided_in_this_method": false}, "notes_on_the_results": {"notes": ["The remaining notes are on the crystal's structure and ground state.", "The magnetic order is undecided, since the lowest states are too close to rank with confidence."]}, "run_times": {"this_property": ["Our DFT code, r²SCAN single point with Bader charges (8 atoms, 720 k-points, spin-polarised): 35 s on 16 vCPUs (AMD EPYC)."]}}